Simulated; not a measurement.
{"formula": "AgCuF3", "space_group": "Imma", "property": "relaxed structure and formation energy", "method": {"name": "r²SCAN", "program": "dft", "known_error": "On oxides and halides in our tests, it missed measured formation enthalpies by 0.07 eV per atom and volumes by 1% on average. Its competing phases and elements may have used any of our builds. Put on one zero, their energies agreed within 0.13 meV per atom in nine of ten, but about one magnetic run in fifty ended in another state."}, "notes": ["A learned potential took the relaxation's first steps, and DFT finished it. No distortion of lower symmetry was looked for, except any that an order of spins or orbitals brings, so the crystal may be unstable against one.", "The hull is built from a list of measured and predicted phases of these elements, in the same method. Most of those were relaxed by a learned potential and then loosely by DFT, which in a few left the potential's cell as it was.", "In our tests the cohesive energies of 22 transition metals missed by 0.4 eV per atom on average, and a compound carries its elements' errors in proportion.", "A label such as F1 counts that element's sites, in the structure's order.", "The formation energy is relative to fcc Ag, fcc Cu and F₂ molecules.", "Without a U, r²SCAN can turn an insulating oxide or halide with moments into a metal.", "r²SCAN can give a metal moments that are too large, or that the real one lacks, and can choose the wrong order."], "caution": "Some of these results are doubtful; see the notes after them.", "structure": {"cell": {"a": 5.562, "b": 7.784, "c": 5.603}, "sites": [["Ag", "4e", 0, 0.25, 0.4951], ["Cu", "4a", 0, 0, 0], ["F", "4e", 0, 0.25, 0.9188], ["F", "8g", 0.25, 0.0427, 0.25]], "relaxed_in": "r²SCAN", "before_relaxation": {"source": "a calculated one from the Alexandria database", "space_group": "Imma", "cell": {"a": 5.67, "b": 7.931, "c": 5.687}, "sites": [["Ag", "4e", 0, 0.25, 0.494], ["Cu", "4a", 0, 0, 0], ["F", "4e", 0, 0.25, 0.9157], ["F", "8g", 0.25, 0.0443, 0.25]]}}, "values": {"formation_energy_eV_per_atom": -1.554, "energy_above_hull_meV_per_atom": 24, "cohesive_energy_eV_per_atom": 3.43, "band_gap_eV": 0.0, "states_at_fermi_level_per_eV_per_atom": 0.21, "unenhanced_sommerfeld_coefficient_mJ_per_K2_per_mol_of_atoms": 0.5, "density_g_per_cm3": 6.25, "volume_Å3_per_atom": 12.13, "magnetic_order": "ferromagnetic", "kind_of_order_is_decided_in_this_method": true, "net_moment_μB_per_formula_unit": 1.0, "dimensions_of_bonding": 3, "is_polar": false, "nearest_neighbours_Å": {"Cu–F": 2.0, "Ag–F": 2.37}, "neighbours": {"Ag": "7 F (1 at 2.37, 4 at 2.53 and 2 at 2.82 Å) [4 more F at 3.03 Å]", "Cu": "6 F at 2.00 Å [CuF₆ octahedron]", "F1": "2 Cu at 2.00 Å (154° apart) and 3 Ag (1 at 2.37 and 2 at 2.82 Å)", "F2": "2 Cu at 2.00 Å (161° apart) and 2 Ag at 2.53 Å"}, "shortest_distances_of_other_pairs_Å": {"Ag–Cu": 3.39, "Cu–Cu": 3.89, "Ag–Ag": 3.89}, "lowest_mixture_of_other_formulas": [{"formula": "Ag2CuF4", "space_group": "P2_1/c", "share_of_atoms": 0.7, "formation_energy_eV_per_atom": -1.465, "structure_is_from": "our own calculations"}, {"formula": "CuF2", "space_group": "P2_1/c", "share_of_atoms": 0.3, "formation_energy_eV_per_atom": -1.833, "structure_is_from": "the Materials Project"}], "energy_above_that_mixture_meV_per_atom": 21}, "notes_on_the_results": {"notes": ["The states at the Fermi level are averaged over about 0.1 eV. Its bands overlap so little that this average may be what gives it most of them, so they and the Sommerfeld coefficient are only rough.", "Through its 7 F, Ag shares edges with 4 Ag and 6 Cu, and corners with 2 Ag and 2 Cu. Through its 6 F, Cu shares edges with 6 Ag, and corners with 2 Ag and 6 Cu (Cu–F–Cu 154 to 161°).", "The crystal lies 24 meV per atom above another structure of this formula, one from the Materials Project in space group P-1. That structure has a formation energy of −1.578 eV per atom and 12.4 Å³ per atom, and is listed with 20 atoms in its primitive cell. On its own mesh of k-points, that structure's gap is 1.3 eV in r²SCAN (a full calculation may find another magnetic order, and a gap that differs by about 1 eV). The Materials Project or the COD lists a sample in that space group.", "It has no gap, as the valence and conduction bands overlap, by at least 0.20 eV."]}, "run_times": {"relaxation_and_ground_state": ["The learned potential PET-MAD, first guess at the structure, which DFT may not use (10 atoms): 12 s on 4 vCPUs (AMD EPYC).", "r²SCAN single point, 12 runs: from 6 s (10 atoms, 144 k-points, light settings) to 23 s (20 atoms, 72 k-points, spin-polarised, light settings) on 4 vCPUs (AMD EPYC), summing to 2.8 min.", "r²SCAN single point, 10 runs (spin-polarised): from 6 s (20 atoms, 72 k-points, light settings) to 73 s (40 atoms, 252 k-points) on 16 vCPUs (AMD EPYC), summing to 3.1 min.", "r²SCAN relaxation, 7 runs (spin-polarised): from 12 s (10 atoms, 300 k-points, 5 steps) to 62 s (40 atoms, 90 k-points, 5 steps) on 16 vCPUs (AMD EPYC), summing to 3.9 min.", "r²SCAN single point with band energies, 6 runs (10 atoms, 1,008 k-points, spin-polarised): from 13 s (bands at 4 k-points) to 31 s (bands at 516 k-points) on 16 vCPUs (AMD EPYC), summing to 2.2 min.", "Together these used 2.6 vCPU-hours."]}}